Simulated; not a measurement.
{"formula": "YIr2O6", "space_group": "P-31m", "property": "band gap and magnetic moments under pressure", "method": {"name": "r²SCAN, from cells of slightly less and more volume with the shape and atoms relaxed, at 0 K", "program": "dft", "known_error": "In our tests of r²SCAN on nine mostly stiff crystals without moments, the gap's dE/d ln V was on average 1.0 eV from the measured one and its dE/dP 7 meV per GPa, though a soft crystal's error per GPa can be many times that, and those tests say nothing of a magnet's slopes."}, "notes": ["The remaining notes are on the crystal's structure and ground state.", "The ground state's two gaps alone don't show whether spin–orbit coupling has inverted the bands.", "With spin–orbit coupling a gap in r²SCAN is usually too narrow, unless the bands are inverted, so it needn't be nearer the real one than the gap without.", "The magnetic orders were compared without spin–orbit coupling, which is strong on Ir, and can change which is lowest.", "r²SCAN can choose the wrong magnetic order, or give one to a crystal that really has none."], "caution": "Some of these results are doubtful; see the notes after them.", "structure": {"cell": {"a": 5.205, "c": 4.779}, "sites": [["Y", "1a", 0, 0, 0], ["Ir", "2d", "1/3", "2/3", 0.5], ["O", "6k", 0.3583, 0, 0.2785]], "relaxed_in": "r²SCAN", "starting_structure": "a calculated one from the Alexandria database"}, "values": {"gap_slope_with_pressure_meV_per_GPa": -0.7, "gap_slope_with_log_volume_eV": 0.11, "least_direct_gap_slope_with_log_volume_eV": -0.82, "log_moment_slope_with_log_volume": 0.3, "hydrostatic_bulk_modulus_GPa": 157}, "ground_state": {"method": "r²SCAN", "program": "dft", "energy_above_hull_meV_per_atom": 70, "band_gap_eV": 0.37, "band_gap_with_spin_orbit_eV": 0.15, "magnetic_order": "antiferromagnetic"}, "notes_on_the_results": {"notes": ["With 1% less and more volume (steps of 0.01 in ln V), and the shape and atoms relaxed, in the same magnetic order, the pressure changes by +1.60 and −1.54 GPa, which is a bulk modulus of 157 GPa. Each 1% of volume changes a by 0.15% and c by 0.69%.", "The r²SCAN gap changes by −1 meV when squeezed and by +1 meV when stretched, so dE/d ln V is 0.11 eV and dE/dP is −0.7 meV per GPa.", "The least direct gap changes by +9 meV when squeezed and by −8 meV when stretched, so its dE/d ln V is −0.82 eV and its dE/dP is 5.2 meV per GPa.", "The integral of the spin density's size, which is 0.32 μB per atom, changes by −0.30% when squeezed and by +0.29% when stretched, so d ln m/d ln V is 0.30.", "A slope of under 1 eV in the volume is within the method's error, so even its sign is unsure.", "Spin–orbit coupling more than halves the gap in r²SCAN, so these values, which leave it out, may be far off.", "The remaining notes are on the crystal's structure and ground state.", "Without a U, the gap in r²SCAN of a compound with moments on an open d shell can be several times too narrow."]}, "run_times": {"this_property": ["r²SCAN relaxation in a fixed cell, 5 runs (18 atoms, 196 k-points, spin-polarised): from 10 s (1 step) to 19 s (3 steps) on 16 vCPUs (AMD EPYC), summing to 75 s.", "r²SCAN single point with band energies, 3 runs (18 atoms, 196 k-points, bands at 31 k-points, spin-polarised): 9 to 12 s each on 16 vCPUs (AMD EPYC), summing to 32 s.", "Together these used 29 vCPU-minutes."]}}